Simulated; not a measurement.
{"formula": "CsTaS3", "space_group": "Pnma", "property": "refractive index and optical absorption", "method": {"name": "r²SCAN+rVV10 by independent particles, moved to HSE06's gap, without excitons, local fields, phonons or spin–orbit coupling", "program": "dft", "known_error": "In our tests on 54 crystals with direct gaps over 1.2 eV, it missed the refractive index measured below the gap by 3% on average, while Abbe numbers were about a quarter too high, and absorption near the edge was often only half the measured."}, "notes": ["The onsets share the error of HSE06's gap. In our tests on 150 semiconductors to which it gave 1 to 4 eV, HSE06 missed the measured gap by 0.3 eV on average, and was up to about 1 eV too narrow in ionic ones.", "The remaining notes are on the crystal's structure and ground state.", "The gap in r²SCAN+rVV10 is typically 20 to 30% too narrow, by our tests."], "caution": "Some of these results are doubtful; see the notes after them.", "structure": {"cell": {"a": 6.167, "b": 7.209, "c": 12.965}, "sites": [["Cs", "4c", 0.1979, 0.25, 0.0754], ["Ta", "4c", 0.0369, 0.25, 0.7111], ["S", "4c", 0.1968, 0.25, 0.5586], ["S", "8d", 0.2402, 0.0224, 0.8033]], "relaxed_in": "r²SCAN+rVV10", "starting_structure": "a calculated one from the Alexandria database"}, "values": {"refractive_index_at_long_wavelengths": 2.38, "electronic_permittivity": 5.66, "refractive_index_at_589_nm": 2.66, "refractive_index_at_589_nm_by_polarisation": {"along a": 2.92, "along b": 2.54, "along c": 2.51}, "birefringence_at_long_wavelengths": 0.271, "birefringence_at_589_nm": 0.411, "abbe_number": null, "onset_of_direct_absorption_at_1_per_μm_eV": 2.32, "onset_above_band_gap_eV": 0.37, "onset_of_direct_absorption_at_10_per_μm_eV": 2.72, "direct_absorption_at_589_nm_per_μm": 0.03, "efficiency_of_an_ideal_solar_cell_0.5_μm_thick_by_direct_absorption_percent": 13.5}, "ground_state": {"method": "r²SCAN+rVV10", "program": "dft", "energy_above_hull_meV_per_atom": 0, "magnetic_order": "none"}, "notes_on_the_results": {"notes": ["Every transition is moved up by 0.55 eV, which makes the least direct gap 1.95 eV, as in HSE06. That is also its band gap.", "The transition across r²SCAN+rVV10's least direct gap, at Γ, is forbidden or nearly so: its Kane energy 2|p|²/m is under 0.01 eV. The first transition at that point whose mean Kane energy is 1 eV or more lies 0.79 eV higher.", "Direct absorption that is under 1 per μm, but can still matter in a thick piece, begins at the least direct gap of 1.95 eV.", "Some polarisation reaches 1 per μm at 2.28 eV, and at 2.73 eV all of them do, a spread of 0.45 eV. By axis, it is first reached at 2.38 eV along a, 2.28 eV along b and 2.73 eV along c.", "Up to 9 eV, the mean ε₂, smoothed by 0.1 eV, has peaks of 5.0 at 3.2 eV, 6.8 at 4.1 eV, 5.1 at 5.4 eV and 5.1 at 6.5 eV.", "Light of 589 nm lies above the direct gap, so the index there is the real part of a complex one, which we haven't tested and which can change fast with the wavelength. The mean index rises by 0.3477 from 656 to 486 nm, for an Abbe number of 4.8, which doesn't count, since the crystal absorbs at or near those wavelengths.", "Sunlight (AM1.5G) offers 15.8 mA/cm² above the band gap of 1.95 eV, of which a film 500 nm thick on a mirror, with no reflection at its front, absorbs 9.0. With only the radiative loss of a perfect absorber with that gap, a film's efficiency would be 13.5%.", "The remaining notes are on the crystal's structure and ground state.", "The crystal's relaxation began in space group P2_1/c with 20 atoms in the primitive cell, and ended within 0.03 Å of the higher symmetry of space group Pnma."]}, "run_times": {"this_property": ["HSE06 single point with band energies (20 atoms, 24 k-points, bands at 4 k-points): 39 s on 32 vCPUs (Intel Xeon).", "r²SCAN+rVV10 single point with independent-particle optics (20 atoms, 36 k-points, 18-point k-mesh for the optics, 202 bands, k·p interpolation between the k-points): 39 s on 16 vCPUs (Intel Xeon).", "r²SCAN+rVV10 single point with independent-particle optics (20 atoms, 36 k-points, 1 k-point for the optics, 52 empty bands): 24 s on 16 vCPUs (Intel Xeon).", "Together these used 38 vCPU-minutes."]}}